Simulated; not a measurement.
{"formula": "BiSb", "space_group": "Imm2", "property": "electric field gradients and quadrupole couplings", "method": {"name": "r²SCAN+rVV10", "program": "dft", "known_error": "In our tests on 74 crystals, 83 quadrupole couplings of various elements lay typically 10% from the measured ones, and within 25% four times in five, though small ones can be far off."}, "notes": ["The gradients are for atoms at rest. Vzz is the tensor's principal value of largest size. A coupling is the size of eQVzz/h, for the isotope's tabulated quadrupole moment Q (Stone, IAEA, INDC(NDS)-0833, 2021, and for Bi arXiv:2503.19488). The gradients are calculated with harder PAW data than usual, which can change the gradients at elements other than Bi by about a tenth.", "Spin–orbit coupling is left out, which can move the gradients at and beside Bi and Sb. In our tests it moved some heavy elements' by next to nothing, and Bi's in Bi₂Se₃ by over half."], "caution": "Some of these results are doubtful; see the notes after them.", "structure": {"cell": {"a": 4.401, "b": 6.33, "c": 4.743}, "sites": [["Bi", "2a", 0, 0, 0], ["Sb", "2b", 0, 0.5, 0.0802]], "relaxed_in": "r²SCAN+rVV10", "starting_structure": "a calculated one from the Open Quantum Materials Database"}, "values": {"sites": {"Bi": {"Vzz_1e21_V_per_m2": 9.8, "asymmetry": 0.61, "Vzz_axis": "along b (towards a neighbouring Sb)", "isotope": "209Bi", "quadrupole_coupling_size_MHz": 100, "highest_NQR_line_MHz": 16.2}, "Sb": {"Vzz_1e21_V_per_m2": 5.02, "asymmetry": 0.3, "isotope": "121Sb", "quadrupole_coupling_size_MHz": 65.9, "highest_NQR_line_MHz": 19.4}}}, "ground_state": {"method": "r²SCAN+rVV10", "program": "dft", "energy_above_hull_meV_per_atom": 9, "magnetic_order": "none"}, "notes_on_the_results": {"notes": ["By Löwdin's projections, Bi's p orbital along the axis of Vzz holds 0.98 electrons, and the two across it 0.99 each on average. These counts move charge from anions to cations, so they compare only between sites with like neighbours, and to about 0.03 electron. In our tests an imbalance of under 0.2 electron followed the gradient poorly.", "At Sb, a coarser mesh of k-points may change the gradient by up to a quarter, or by 0.04 × 10²¹ V/m² where it is small.", "The remaining notes are on the crystal's structure and ground state.", "The crystal lies 9 meV per atom above another structure of this formula, one from the Materials Project in space group R3m.", "The ground state's bands, in r²SCAN+rVV10, touch or overlap only slightly, and that functional can close a real gap."]}, "run_times": {"this_property": ["r²SCAN+rVV10 single point with electric field gradients, 2 runs (2 atoms, 800 eV cutoff): 29 s (25×25×25 k-mesh) and 48 s (19×19×19 k-mesh) on 16 vCPUs.", "r²SCAN+rVV10 single point (2 atoms, 15×15×15 k-mesh): 36 s on 4 vCPUs (Intel Xeon).", "Together these used 23 vCPU-minutes."]}}